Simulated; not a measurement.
{"formula": "Sr2YBiCu2O7", "space_group": "Ima2", "property": "magnetic ground state among collinear orders", "method": {"name": "r²SCAN+U (U = 3 eV on Cu)", "program": "dft", "known_error": "It can choose the wrong order, or give one to a crystal that really has none, and on three antiferromagnets of divalent Cu in our tests, r²SCAN with a U made the strongest coupling 1.3 to 1.9 times the measured one. Its competing phases and elements may have used any of our builds. Put on one zero, their energies agreed within 0.13 meV per atom in nine of ten, but about one magnetic run in fifty ended in another state."}, "notes": ["The moments are spins alone, and a site's is that within a sphere whose radius is about 0.4 of its atom's shortest bond.", "The values with spin–orbit coupling rest on a further run, with no atom moved and the spins started along c. All the others leave it out.", "In our tests on ten oxides and oxychlorides of divalent Cu, the gap in r²SCAN with a U missed measured ones by 0.4 eV on average, and was from 1.0 too narrow to 0.4 too wide.", "Where Cu is beyond divalent, the gap and the moments can be false: r²SCAN with a U gave both to LaCuO₃, whose films are paramagnetic metals (Wang et al., arXiv:2504.07369, 2025)."], "caution": "Some of these results are doubtful; see the notes after them.", "values": {"magnetic_order": "antiferromagnetic", "kind_of_order_is_decided_in_this_method": true, "net_moment_μB_per_formula_unit": 0.0, "site_moments_μB": {"Cu": [0.6, -0.6]}, "with_spin_orbit": {"sizes_of_spin_moments_μB": {"Cu": 0.59}}, "without_it_on_the_same_k_points": {"sizes_of_spin_moments_μB": {"Cu": 0.6}}, "list_of_orders": [{"order": "spins opposed in all of the Cu–Cu pairs at 3.37 Å, all at 3.80 Å, none at 5.36 Å and all at 9.10 Å", "energy_meV_per_magnetic_atom": -175}, {"order": "the ground state's order (spins opposed in all of the Cu–Cu pairs at 3.37 Å, all at 3.80 Å, none at 5.36 Å and none at 9.10 Å)", "energy_meV_per_magnetic_atom": -175}, {"order": "spins opposed in none of the Cu–Cu pairs at 3.37 Å, all at 3.80 Å, none at 5.36 Å and all at 9.10 Å", "energy_meV_per_magnetic_atom": -170}, {"order": "spins opposed in none of the Cu–Cu pairs at 3.37 Å, all at 3.80 Å, none at 5.36 Å and none at 9.10 Å", "energy_meV_per_magnetic_atom": -170}, {"order": "parallel spins (0.4 μB on Cu)", "energy_meV_per_magnetic_atom": 0}]}, "structure": {"cell": {"a": 24.895, "b": 5.394, "c": 5.364}, "sites": [["Sr", "8c", 0.1385, 0.0069, 0], ["Y", "4a", 0, 0, 0.0052], ["Bi", "4b", 0.25, 0.0099, 0.5228], ["Cu", "8c", 0.0674, 0.5004, 0.0047], ["O", "4b", 0.25, 0.102, 0.9205], ["O", "8c", 0.0585, 0.7505, 0.2544], ["O", "8c", 0.0579, 0.2505, 0.2555], ["O", "8c", 0.1595, 0.4897, 1.0111]], "relaxed_in": "r²SCAN+U (U = 3 eV on Cu)", "starting_structure": "a calculated one from the Materials Project"}, "ground_state": {"method": "r²SCAN+U", "program": "dft", "energy_above_hull_meV_per_atom": 29}, "notes_on_the_results": {"notes": ["By their coarse meshes of k-points, the list's energies can be several meV off.", "Spins are opposed in all of the Cu–Cu pairs at 3.35 Å and in all at 3.80 Å. The pairs that O bridges at over 140° are Cu–O–Cu at 3.80 Å (166 to 167°), all opposed.", "This is the lowest state found from 14 collinear starts. The list's distances and energies, per Cu, are from rougher runs with fewer k-points, on the structure to which parallel spins first relaxed. With the two compared states relaxed and with the full k-points, this state lies 173 meV per Cu below parallel spins. The list leaves out further states, from −107 up. In the list, the state at 0 is a metal.", "The electrons with a U may settle in several states, and this is the lowest that a search found in this cell."]}}